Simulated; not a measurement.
{"formula": "HgHfSe2", "space_group": "R-3m", "property": "effective masses", "method": {"name": "r²SCAN+rVV10 without spin–orbit coupling or phonons, as the bare bands' conductivity masses, averaged over each edge's carriers at 300 K", "program": "The DFT code and BoltzTraP2 26.3.1", "known_error": "In our tests against HSE06 with spin–orbit coupling, r²SCAN's mean masses were 8% off for the electrons of 12 semiconductors and 13% off for the holes of nine, which were mostly too light."}, "notes": ["A carrier's mass is the harmonic mean over directions.", "The distance to the next band is the least at one k-point, among the states within 0.1 eV of the edge.", "Coordinates of k are in the reciprocal axes of the conventional cell.", "The remaining notes are on the crystal's structure and ground state.", "Without spin–orbit coupling, a narrow gap in r²SCAN+rVV10 of a compound of Sb, Te, Hg or Tl can be too wide as well as too narrow."], "caution": "The crystal's structure or ground state is in some doubt; see the notes after the results.", "structure": {"cell": {"a": 3.715, "c": 26.867}, "sites": [["Hg", "3a", 0, 0, 0], ["Hf", "3b", 0, 0, 0.5], ["Se", "6c", 0, 0, 0.2255]], "relaxed_in": "r²SCAN+rVV10", "starting_structure": "a calculated one from the Alexandria database"}, "values": {"electron_mass_mₑ": 0.34, "electron_masses_by_direction_mₑ": {"in the ab plane": 0.29, "along c": 0.52}, "electron_density_of_states_mass_mₑ": 1.0, "effective_density_of_conduction_states_at_300_K_per_cm3": 2.6e+19, "conduction_bottom_at": "zone-boundary point k = (0.5, 0, 0.5)", "distance_to_the_next_conduction_band_eV": 1.96, "hole_mass_mₑ": 0.33, "hole_masses_by_direction_mₑ": {"in the ab plane": 0.36, "along c": 0.27}, "hole_density_of_states_mass_mₑ": 1.2, "effective_density_of_valence_states_at_300_K_per_cm3": 3.3e+19, "valence_top_at": "zone-boundary point k = (0.5, 0, 0.5)", "distance_to_the_next_valence_band_eV": 0.12}, "ground_state": {"method": "r²SCAN+rVV10", "program": "dft", "energy_above_hull_meV_per_atom": 45, "magnetic_order": "none"}, "notes_on_the_results": {"notes": ["The valence band comes within 0.02 eV of its top at the zone-boundary point k = (0.5, 0, 0.5) too.", "The remaining notes are on the crystal's structure and ground state.", "The crystal's relaxation began in space group C2/m with 4 atoms in the primitive cell, and ended within 0.03 Å of the higher symmetry of space group R-3m.", "The crystal's strongest bonds, judged by their lengths, formed layers before its relaxation, and now form a three-dimensional network."]}, "run_times": {"this_property": ["r²SCAN+rVV10 single point with band energies, 3 runs (4 atoms, 243 k-points): from 9 s (bands at 138 k-points) to 11 s (bands at 265 k-points) on 4 vCPUs (AMD EPYC), summing to 29 s.", "r²SCAN+rVV10 single point with band energies, 2 runs (4 atoms, 243 k-points, bands at 320 k-points): 4 to 8 s each on 16 vCPUs.", "BoltzTraP2, band interpolation and Boltzmann transport (4 atoms, 4 bands, 652 irreducible k-points): 10 s on 4 vCPUs (AMD EPYC).", "Together these used 5.8 vCPU-minutes."]}}